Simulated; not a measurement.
{"formula": "Li4GeSe4", "space_group": "Cmcm", "property": "effective masses", "method": {"name": "r²SCAN without spin–orbit coupling or phonons, as the bare bands' conductivity masses, averaged over each edge's carriers at 300 K", "program": "The DFT code and BoltzTraP2 26.3.1", "known_error": "In our tests against HSE06 with spin–orbit coupling, r²SCAN's mean masses were 8% off for the electrons of 12 semiconductors and 13% off for the holes of nine, which were mostly too light."}, "notes": ["A carrier's mass is the harmonic mean over directions.", "The distance to the next band is the least at one k-point, among the states within 0.1 eV of the edge.", "Coordinates of k are in the reciprocal axes of the conventional cell.", "The remaining notes are on the crystal's structure and ground state.", "The gap in r²SCAN is typically 20 to 30% too narrow, by our tests."], "values": {"electron_mass_mₑ": 0.64, "electron_masses_by_direction_mₑ": {"along c": 0.39, "along a": 0.55, "along b": 3.8}, "electron_density_of_states_mass_mₑ": 1.1, "effective_density_of_conduction_states_at_300_K_per_cm3": 2.9e+19, "conduction_bottom_at": "zone-boundary point k = (1, 0, 0)", "distance_to_the_next_conduction_band_eV": 0.82, "hole_mass_mₑ": 1.3, "hole_masses_by_direction_mₑ": {"along c": 1.1, "along b": 1.3, "along a": 1.4}, "hole_density_of_states_mass_mₑ": 1.7, "effective_density_of_valence_states_at_300_K_per_cm3": 5.5e+19, "valence_top_at": "Γ", "distance_to_the_next_valence_band_eV": 0.02}, "structure": {"cell": {"a": 10.041, "b": 9.597, "c": 8.196}, "sites": [["Li", "8e", 0.1677, 0, 0], ["Li", "8g", 0.1529, 0.2652, 0.25], ["Ge", "4c", 0, 0.6594, 0.25], ["Se", "8f", 0, 0.2011, 0.5111], ["Se", "8g", 0.1986, 0.5293, 0.25]], "relaxed_in": "r²SCAN", "starting_structure": "a calculated one from the Alexandria database"}, "ground_state": {"method": "r²SCAN", "program": "dft", "energy_above_hull_meV_per_atom": 40, "magnetic_order": "none"}, "notes_on_the_results": {"notes": ["The remaining notes are on the crystal's structure and ground state.", "The crystal lies 40 meV per atom above another structure of this formula, one built by analogy with a form of Na₄SnSe₄, in space group P4_2/nmc."]}, "run_times": {"this_property": ["r²SCAN single point with band energies, 6 runs (18 atoms, 32 k-points): from 8 s (bands at 34 k-points) to 50 s (bands at 320 k-points) on 16 vCPUs (Intel Xeon), summing to 2.6 min.", "BoltzTraP2, band interpolation and Boltzmann transport (18 atoms, 6 bands, 562 irreducible k-points): 16 s on 4 vCPUs (AMD EPYC).", "Together these used 43 vCPU-minutes."]}}